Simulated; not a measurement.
{"formula": "SrCuSeF", "space_group": "P4/nmm", "property": "point defect", "of": {"defect": "Se vacancy"}, "method": {"name": "r²SCAN supercell at one k-point, searched from several starting structures in PBEsol, corrected for its size, and set against HSE06's band edges", "program": "VASP 6.6.1, with our DFT code for the band edges and the permittivity, and pydefect 0.10.1 for the correction", "known_error": "Seven anion vacancies' levels were 0.6 eV from measured ones on average; formation energies were 0.5 eV off for Schottky and Frenkel pairs, nearly all in halides, and a like calculation of neutral oxygen vacancies was 0.8 eV off."}, "notes": ["Charges from +2 to −2 were calculated, in a supercell of 64 atoms whose images lie 11.5 Å apart. There, at one mean-value k-point, away from Γ, VASP relaxed twelve defect structures with PBEsol, and then, with r²SCAN, the best at each charge that the defect held. A relaxation stops, often at its first step in the second functional, once it is predicted to gain under 4 meV more in the first or 8 meV in the second, and that gain is counted. One that runs out of steps may have up to 50 meV left. The size correction (after Kumagai and Oba) uses a static permittivity of 11.5 to 12.7 by axis.", "F₂ is taken as no richer than at 1000 K and 1 bar, and all else is at 0 K.", "The remaining notes are on the crystal's structure and ground state.", "r²SCAN puts Cu's and Ag's filled d levels too high, so such a compound's gap is typically 0.6 to 1.1 eV too narrow, and can close."], "caution": "Some of these results are doubtful; see the notes after them.", "values": {"host_band_gap_eV": 2.49, "stable_charges": null, "transition_levels": [{"charges": "+2/0", "above_valence_band_eV": 0.41, "below_conduction_band_eV": 2.08}, {"charges": "0/-1", "above_valence_band_eV": null, "below_conduction_band_eV": null}], "formation_energy_with_fermi_level_at_valence_band_top_eV": {"+2": 1.53, "0": 2.35, "-1": 4.74, "-2": null}, "formation_energy_with_fermi_level_in_mid_gap_eV": 2.35, "growth_for_these_energies": {"favours_the_defect": "most", "chemical_potentials_from_elements_at_0_K_eV": {"Se": -0.59}, "in_equilibrium_with": ["elemental Cu", "solid SrF₂ from the Materials Project", "solid SrSe from the Materials Project"]}, "opposite_growth": {"chemical_potentials_from_elements_at_0_K_eV": {"Se": -0.22}, "in_equilibrium_with": ["solid SrF₂ from the Materials Project", "solid SrSe from the Materials Project", "solid CuSe from our own calculations"], "adds_to_formation_energy_eV": 0.36}, "unpaired_electrons": {"+2": 0, "0": 0, "-1": 1}}, "structure": {"origin_choice": 2, "cell": {"a": 4.05, "c": 8.846}, "sites": [["Sr", "2c", 0.25, 0.25, 0.3392], ["Cu", "2a", 0.75, 0.25, 0], ["Se", "2c", 0.25, 0.25, 0.8318], ["F", "2b", 0.75, 0.25, 0.5]], "relaxed_in": "r²SCAN", "starting_structure": "a calculated one from the Materials Project"}, "ground_state": {"method": "r²SCAN", "program": "our DFT code", "energy_above_hull_meV_per_atom": 0, "magnetic_order": "none"}, "notes_on_the_results": {"notes": ["Aligned by the mean electrostatic potential, HSE06's valence-band top lies 0.64 eV below r²SCAN's, and its conduction-band bottom 0.09 eV above r²SCAN's, whose gap is 1.76 eV with the supercell's settings. Unless it is said below, a deep level stays put while those edges move, so its depth changes by that edge's shift.", "The level (+2/0) takes more than one electron at once, but the energy at a charge of +1 isn't settled, so a negative U isn't shown.", "At a charge of +2, its 4 nearest Cu (at first 2.51 Å away) move about 0.55 Å outwards. At a charge of 0, its 4 nearest Cu (at first 2.51 Å away) move by up to 0.6 Å inwards. At a charge of −1, with one unpaired electron and 55% of the atoms' spin on four Cu, one Cu atom nearby moves 1.0 Å towards the site, and then has 3 Cu at 2.43 Å, 2 Se at 2.82 to 2.96 Å and 2 Sr at 3.27 Å, while one other Cu atom moves 1.0 Å towards the site.", "This method gives each carrier all of its band edge's move from r²SCAN to HSE06, or none of it, though a carrier may really take a part. Carriers in a wide orbital are given all of it, which raises the calculated state by 0.6 eV at a charge of +1, and may be too much. So the energy at a charge of +1 turns on that, and isn't settled.", "These numbers aren't settled, and are only for information. With the Fermi level at the valence-band top, the formation energy came out at 2.64 eV at a charge of +1.", "The level (+2/0) lies inside r²SCAN's own valence band, and would leave the gap if it moved with that edge to HSE06's. Only the nearest neighbours are listed, so longer bonds may be left out. HSE06 often makes so wide a gap too narrow, by a few tenths of an eV or, in the widest, by over 2 eV, so levels may lie further from one edge or both than is given, and one just inside the true gap may be missed. The edges' error also passes into the formation energies of charged states, and of those with a shallow or localised carrier.", "Separate calculations, on this crystal or similar ones, suggest that, at a charge of −2, the vacancy may have a lower structure than this search found, in which an atom of another element has left its own site for the empty one. So the values that this is estimated to change most aren't given, and others may be off by some tenths of an eV. The other values and notes are for the structures that were found, which may persist behind a barrier that wasn't calculated."]}, "run_times": {"this_property": ["Our DFT code, r²SCAN single point (8 atoms, 64 k-points): 6 s on 4 vCPUs (AMD EPYC).", "Our DFT code, HSE06 single point (8 atoms, 64 k-points): 15 s on 16 vCPUs (AMD EPYC).", "Our DFT code, r²SCAN single point with band energies (8 atoms, 128 k-points, bands at 4 k-points): 8 s on 4 vCPUs (AMD EPYC).", "Our DFT code, r²SCAN DFPT Γ-point phonons, permittivity and Born charges with their ground state (8 atoms, 100 k-points, further k-points of its own for the field's response): 36 s on 16 vCPUs (AMD EPYC).", "pydefect, finite-size charge corrections, 13 runs: 2 to 3 s each on 4 vCPUs, summing to 31 s.", "Its runs, timed or not, include those on the perfect crystal, and any on an element, but not those behind its hull of competing phases."]}}